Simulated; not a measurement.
{"formula": "FeAs2O7", "space_group": "C2", "property": "magnetocrystalline anisotropy and orbital moments", "method": {"name": "r²SCAN with spin–orbit coupling, by second variation with a local stand-in for r²SCAN's exchange–correlation kernel in the spins' response", "program": "dft", "known_error": "On 20 ferromagnetic metals in our tests, given their measured structures and orders, it had the measured easy direction for 15 and the anisotropy constant within a factor of two for 10, but another order can reverse its sign."}, "notes": ["The finest k-mesh has 2,592 points, with 77 empty bands and a smearing of 0.1 eV.", "An element's sites are numbered as they come in the structure.", "The remaining notes are on the crystal's structure and ground state.", "r²SCAN+U can choose the wrong magnetic order, or give one to a crystal that really has none."], "caution": "The crystal's structure or ground state is in some doubt; see the notes after the results.", "values": {"anisotropy_constant_MJ_per_m3": null}, "structure": {"cell": {"a": 6.651, "b": 8.015, "c": 4.711, "beta": 102.81}, "sites": [["Fe", "2a", 0, 0, 0], ["As", "4c", 0.2106, 0.3533, 0.4066], ["O", "2b", 0, 0.4515, 0.5], ["O", "4c", 0.1114, 0.8259, 0.2823], ["O", "4c", 0.1405, 0.1638, 0.2783], ["O", "4c", 0.2426, 0.9906, 0.8434]], "relaxed_in": "r²SCAN+U (U = 2.5 eV on Fe)", "starting_structure": "a calculated one from the Alexandria database"}, "ground_state": {"method": "r²SCAN+U", "program": "dft", "energy_above_hull_meV_per_atom": 119, "magnetic_order": "ferromagnetic"}, "notes_on_the_results": {"notes": ["None of the figures below is given as a value, since it is an oxide or a halide that comes out as a metal, which is often false and then spoils the anisotropy.", "Spin–orbit coupling is added to the collinear state by second variation. In r²SCAN the spin moments within atomic spheres are Fe 3.35, O2 0.04, O3 0.07 μB. This calculation leaves out the U, so its moments and gap differ from the ground state's. The net spin moment gives μ₀M = 0.38 T.", "The easiest direction comes out as b. Spins along [0.54 0 1] cost 0.008 meV per magnetic atom more, and along [1 0 −0.91], the hardest, 0.611. The barrier between the first two is K = 0.010 MJ/m³, to within about 0.027 from the k-points and their smearing.", "Orbital moments within atomic spheres, in second variation, with the spins along b and then along [0.54 0 1], and positive where parallel to the atom's spin: Fe 0.003 and 0.003 μB.", "The remaining notes are on the crystal's structure and ground state.", "The crystal comes out as a metal with its U, which suits insulators: a U favours moments, and an order of charges or orbitals that would open a gap can be missed."]}, "run_times": {"this_property": ["r²SCAN single point with force-theorem magnetic anisotropy, 2 runs (10 atoms, 324 k-points, spin-polarised): 71 s and 6.3 min (2,592-point k-mesh for the non-self-consistent bands) on 16 vCPUs (Intel Xeon).", "pymatgen, Ewald sums of magnetic dipoles: 1 s on 4 vCPUs (Intel Xeon).", "Together these used 2.0 vCPU-hours."]}}